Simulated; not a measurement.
{"material": "amorphous Si₂₂Se₇₈", "nominal_atomic_percent": {"Se": 78.0, "Si": 22.0}, "how_its_cells_were_made": "A learned potential (a NEP) cooled 6 melts of about 100 atoms (starting temperature 1200 K) at 0.7 K/ps, under 0.3 GPa, and another, PET-MAD, annealed them. VASP, in r²SCAN+rVV10 without spin, then relaxed each glass's atoms and volume at 0 K. The melts were cooled under a load, which was chosen to bring six trial glasses near their measured densities. So fast a quench leaves more disorder than a real glass has, and the composition may really crystallise or unmix.", "cell": "Number 3 of 6. One cell's values scatter about the glass's.", "atoms_in_the_cell": {"Se": 78, "Si": 22}, "structure": {"method": "A learned potential's quench, last relaxed in r²SCAN+rVV10 by our DFT code.", "cubic_cell_side_angstrom": 14.513, "positions_angstrom": {"Se": [[11.87, 5.28, 4.4], [11.47, 11.98, 12.68], [13.07, 8.78, 6.44], [4.22, 9.83, 9.9], [6.38, 0.07, 5.98], [8.79, 13.81, 3.19], [6.74, 3.63, 6.75], [6.89, 7.18, 4.57], [9.68, 1.88, 5.83], [3.93, 3.41, 1.51], [13.15, 10.72, 7.71], [14.03, 13.04, 1.84], [13.5, 5.57, 7.8], [9.01, 9.47, 14.11], [4.09, 12.26, 12.83], [1.65, 10.66, 0.81], [1.63, 6.09, 11.44], [5.8, 6.67, 8.38], [9.39, 12.35, 6.68], [0.7, 0.83, 4.19], [13.7, 2.8, 13.47], [12.71, 8.77, 14.24], [14.25, 9.06, 12.49], [4.37, 9.06, 2.74], [0.8, 14.48, 12.84], [3.7, 2.79, 12.32], [2.36, 12.01, 4.29], [14.46, 3.09, 1.28], [4.52, 9.29, 6.4], [0.76, 12.22, 12.23], [2.87, 14.29, 1.19], [0.69, 10.45, 8.97], [3.79, 2.01, 4.84], [8.23, 9.06, 7.55], [8.03, 7.2, 11.73], [9.81, 12.92, 14.11], [4.96, 8.48, 11.69], [1.6, 14.39, 7.24], [10.55, 4.61, 2.6], [12.04, 13.52, 5.07], [8.45, 0.58, 10.65], [11.08, 5.89, 13.34], [9.65, 11.17, 1.14], [1.72, 4.94, 13.52], [3.33, 3.69, 8.01], [5.0, 14.31, 2.21], [2.01, 7.24, 8.33], [13.02, 0.62, 13.35], [0.45, 2.43, 9.86], [6.99, 1.98, 13.93], [12.89, 1.95, 7.08], [6.39, 12.48, 13.37], [5.45, 10.52, 1.2], [11.02, 8.86, 10.88], [0.38, 5.04, 5.96], [7.05, 13.33, 9.94], [10.39, 5.41, 9.58], [3.79, 5.71, 5.15], [1.41, 6.39, 0.82], [2.46, 13.74, 9.37], [14.02, 7.06, 11.26], [13.22, 13.63, 9.44], [4.78, 0.95, 11.21], [7.17, 2.7, 3.17], [5.83, 5.52, 13.96], [11.8, 3.7, 10.42], [9.43, 4.14, 13.51], [10.0, 9.49, 4.22], [1.22, 8.39, 3.81], [11.69, 1.47, 2.61], [3.19, 8.55, 13.21], [6.97, 3.93, 10.68], [13.88, 5.31, 1.54], [7.43, 11.61, 11.46], [10.1, 5.92, 5.82], [9.63, 6.75, 2.13], [6.74, 11.18, 4.66], [13.59, 9.31, 4.22]], "Si": [[13.24, 14.49, 3.41], [9.16, 7.35, 4.3], [10.46, 0.43, 4.22], [5.13, 3.35, 14.06], [5.02, 1.99, 2.91], [13.3, 3.49, 8.72], [1.48, 13.59, 2.88], [2.39, 5.47, 6.94], [14.36, 0.8, 8.37], [6.42, 8.03, 6.64], [4.08, 8.18, 8.33], [7.85, 13.09, 5.15], [6.82, 1.86, 11.62], [7.57, 5.12, 12.53], [2.39, 10.16, 2.92], [10.25, 6.77, 11.42], [7.46, 1.99, 5.33], [11.0, 9.73, 13.01], [3.69, 10.5, 14.25], [8.6, 10.42, 5.76], [4.54, 3.75, 6.1], [0.63, 12.51, 9.95]]}}, "density": {"method": "The volume that VASP's r²SCAN+rVV10 gave after the learned potential's quench.", "known_error": "It was about 4% under the measured density in 32 chalcogenide glasses and films.", "g_per_cm3": 3.68}, "thermal_conductivity": {"method": "Calculated by the harmonic theory of Allen and Feldman, in r²SCAN+rVV10 without spin, by our plane-wave PAW DFT code. That relaxed the cell's atoms again at its volume, to 0.003 eV/Å, and found its force constants by perturbation theory, at 300 eV and Γ. They were interpolated to 4×4×4 wavevectors, with the long-ranged forces of the Born charges. A mode's diffusivity sums its couplings to the others by the heat flux, and we gave that sum's delta function a Gaussian's standard deviation of 0.44 meV, which is four spacings of the lower half of the modes. The modes have Bose–Einstein statistics, and the structure is frozen at every temperature. Anharmonicity, the long free paths of sound waves, any electrons' heat and a film's interfaces are left out.", "known_error": "It usually reads low, and it failed its check on changes. For about 35 chalcogenide glasses and films at room temperature, it gave a median of about 0.75 of the measured value, and 0.6 to 1.15 for eight in ten. Most bulk selenides read about 0.7, as did Ge₂Sb₂Te₅, the best-measured film, while one laboratory's films and two Te-rich glasses mostly read high. It followed the changes among bulk Ge–Ga–Se glasses, but among like tellurides it did worse than assuming none. Other temperatures are unchecked, and many such glasses soften or crystallise below 600 K.", "at_300_k_w_per_m_k": 0.126, "along_x_y_and_z_at_300_k_w_per_m_k": [0.141, 0.142, 0.0964], "by_temperature_w_per_m_k": {"100 K": 0.106, "150 K": 0.115, "200 K": 0.121, "250 K": 0.124, "300 K": 0.126, "400 K": 0.129, "500 K": 0.13, "600 K": 0.131}}, "dielectric_response": {"method": "Perturbation theory in r²SCAN+rVV10 by our DFT code, on one shifted k-point, with the ions' part from the harmonic modes at Γ. One soft mode can dominate that part in a cell.", "known_error": "These weren't checked against measurements, and defect levels in a quenched cell's gap can inflate them. In 99 chalcogenide cells the electronic constant was a median 6% above that of a method in VASP, and the static one 9%.", "electronic_dielectric_constant": 5.28, "static_dielectric_constant": 6.5, "mean_born_charges_e": {"Se": -0.63, "Si": 2.24}}, "run_times": ["r²SCAN+rVV10 relaxation, perturbation theory with a field and Allen–Feldman sums in our DFT code (100 atoms): 1,109 s on 16 vCPUs (AMD EPYC)."]}